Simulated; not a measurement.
{"series": "Ions by the loss of F from MF2I, in the gas", "what_changes": "the central atom, M", "about": "These values are gathered from the members' own records, and the series may have further members that aren't given here. A pair of members is compared in the methods that have both. The methods disagree on it if two put it in opposite orders, each by more than any stated margin, and it's otherwise too close to tell if one is within that margin. Signs are counted likewise. A percentage is null where the mean size is within the margin. Agreement between methods doesn't show that they're right.", "quantities": [{"quantity": "the threshold at 0 K of dissociative attachment, with the electron on what is lost, in eV", "methods_and_checks": ["A threshold is the least energy that an electron has to bring for the parts at rest, with no barrier or resonance calculated, and a negative one means that the step gives out energy. Single points in PySCF, in a triple-zeta basis with diffuse functions (quadruple zeta for CCSD(T)), on ωB97X-D3(BJ) structures, with a shared spin–orbit shift and, unless the value is vertical, zero-point energy. A member may never have been made. Each ion has the lowest form that any start reached. Other isomers weren't searched for, and may lie lower. Thresholds of attachment aren't checked against measurements."], "members": [{"member": "e⁻ + BF2I → BFI + F⁻", "ωB97M-V": 3.83, "PBE0-D3(BJ)": 3.7, "r²SCAN-D4": 3.64, "B2GP-PLYP-D3(BJ)": 3.69, "CCSD(T)": 3.75}, {"member": "e⁻ + AlF2I → AlFI + F⁻", "ωB97M-V": 3.22, "PBE0-D3(BJ)": 3.05, "r²SCAN-D4": 3.12, "B2GP-PLYP-D3(BJ)": 3.14, "CCSD(T)": 3.27}, {"member": "e⁻ + GaF2I → GaFI + F⁻", "ωB97M-V": 1.7, "PBE0-D3(BJ)": 1.68, "r²SCAN-D4": 1.72, "B2GP-PLYP-D3(BJ)": 1.73, "CCSD(T)": 1.85}, {"member": "e⁻ + InF2I → InFI + F⁻", "ωB97M-V": 1.09, "PBE0-D3(BJ)": 1.02, "r²SCAN-D4": 1.06, "B2GP-PLYP-D3(BJ)": 0.99, "CCSD(T)": 1.13}, {"member": "e⁻ + CF2I → CFI + F⁻", "ωB97M-V": 0.81, "PBE0-D3(BJ)": 1.09, "r²SCAN-D4": 1.07, "B2GP-PLYP-D3(BJ)": 0.82, "CCSD(T)": 0.71}, {"member": "e⁻ + SiF2I → SiFI + F⁻", "ωB97M-V": 1.17, "PBE0-D3(BJ)": 1.44, "r²SCAN-D4": 1.62, "B2GP-PLYP-D3(BJ)": 1.32, "CCSD(T)": 1.32}, {"member": "e⁻ + SnF2I → SnFI + F⁻", "ωB97M-V": -0.36, "PBE0-D3(BJ)": -0.29, "r²SCAN-D4": -0.14, "B2GP-PLYP-D3(BJ)": -0.48, "CCSD(T)": -0.38}], "agreement": {"margin": 0.05, "all methods": {"on_each_member's_sign": {"agree": 7, "disagree": 0}, "on_each_pair's_order": {"agree": 20, "disagree": 1}}, "PBE0-D3(BJ) against ωB97M-V": {"on_each_member's_sign": {"agree": 7, "disagree": 0}, "on_each_pair's_order": {"agree": 20, "disagree": 1}, "mean_difference": 0.0329, "mean_absolute_difference_as_percent_of_the_mean_size": 8.3, "mean_absolute_difference_in_changes_between_members_as_percent_of_their_mean_size": 12.7}, "r²SCAN-D4 against ωB97M-V": {"on_each_member's_sign": {"agree": 7, "disagree": 0}, "on_each_pair's_order": {"agree": 20, "disagree": 0, "too_close_to_tell": 1}, "mean_difference": 0.09, "mean_absolute_difference_as_percent_of_the_mean_size": 10.4, "mean_absolute_difference_in_changes_between_members_as_percent_of_their_mean_size": 16.1}, "B2GP-PLYP-D3(BJ) against ωB97M-V": {"on_each_member's_sign": {"agree": 7, "disagree": 0}, "on_each_pair's_order": {"agree": 21, "disagree": 0}, "mean_difference": -0.0357, "mean_absolute_difference_as_percent_of_the_mean_size": 5.2, "mean_absolute_difference_in_changes_between_members_as_percent_of_their_mean_size": 7.1}, "CCSD(T) against ωB97M-V": {"on_each_member's_sign": {"agree": 7, "disagree": 0}, "on_each_pair's_order": {"agree": 21, "disagree": 0}, "mean_difference": 0.0271, "mean_absolute_difference_as_percent_of_the_mean_size": 4.8, "mean_absolute_difference_in_changes_between_members_as_percent_of_their_mean_size": 7.1}}}, {"quantity": "the threshold at 0 K of dissociative ionisation, in eV", "methods_and_checks": ["A threshold is the least energy that an electron has to bring for the parts at rest, with no barrier or resonance calculated, and a negative one means that the step gives out energy. Single points in PySCF, in a triple-zeta basis with diffuse functions (quadruple zeta for CCSD(T)), on ωB97X-D3(BJ) structures, with a shared spin–orbit shift and, unless the value is vertical, zero-point energy. A member may never have been made. Each ion has the lowest form that any start reached. Other isomers weren't searched for, and may lie lower. The check that follows covers only the members that are marked as within it. On 16 measured thresholds of dissociative ionisation (of halomethanes, three hydrides and three carbonyls), ωB97M-V is off by a mean of 0.25 eV (2.1%), which passes the limit of 3% that was set beforehand, as do its trends."], "members": [{"member": "e⁻ + BF2I → BFI⁺ + F + 2 e⁻", "ωB97M-V": 14.49, "PBE0-D3(BJ)": 14.44, "r²SCAN-D4": 14.5, "B2GP-PLYP-D3(BJ)": 14.41, "CCSD(T)": 14.49}, {"member": "e⁻ + AlF2I → AlFI⁺ + F + 2 e⁻", "ωB97M-V": 14.25, "PBE0-D3(BJ)": 14.14, "r²SCAN-D4": 14.3, "B2GP-PLYP-D3(BJ)": 14.21, "CCSD(T)": 14.35}, {"member": "e⁻ + GaF2I → GaFI⁺ + F + 2 e⁻", "ωB97M-V": 13.17, "PBE0-D3(BJ)": 13.06, "r²SCAN-D4": 13.26, "B2GP-PLYP-D3(BJ)": 13.15, "CCSD(T)": 13.26}, {"member": "e⁻ + InF2I → InFI⁺ + F + 2 e⁻", "ωB97M-V": 12.45, "PBE0-D3(BJ)": 12.3, "r²SCAN-D4": 12.49, "B2GP-PLYP-D3(BJ)": 12.37, "CCSD(T)": 12.51}, {"member": "e⁻ + CF2I → CFI⁺ + F + 2 e⁻", "ωB97M-V": 13.47, "PBE0-D3(BJ)": 13.46, "r²SCAN-D4": 13.47, "B2GP-PLYP-D3(BJ)": 13.36, "CCSD(T)": 13.37}, {"member": "e⁻ + SiF2I → SiFI⁺ + F + 2 e⁻", "ωB97M-V": 13.98, "PBE0-D3(BJ)": 13.98, "r²SCAN-D4": 14.11, "B2GP-PLYP-D3(BJ)": 14.01, "CCSD(T)": 14.09}, {"member": "e⁻ + SnF2I → SnFI⁺ + F + 2 e⁻", "ωB97M-V": 12.08, "PBE0-D3(BJ)": 12.11, "r²SCAN-D4": 12.36, "B2GP-PLYP-D3(BJ)": 12.02, "CCSD(T)": 12.15}], "agreement": {"margin": 0.05, "all methods": {"on_each_member's_sign": {"agree": 7, "disagree": 0}, "on_each_pair's_order": {"agree": 21, "disagree": 0}}, "PBE0-D3(BJ) against ωB97M-V": {"on_each_member's_sign": {"agree": 7, "disagree": 0}, "on_each_pair's_order": {"agree": 21, "disagree": 0}, "mean_difference": -0.0571, "mean_absolute_difference_as_percent_of_the_mean_size": 0.5, "mean_absolute_difference_in_changes_between_members_as_percent_of_their_mean_size": 7.4}, "r²SCAN-D4 against ωB97M-V": {"on_each_member's_sign": {"agree": 7, "disagree": 0}, "on_each_pair's_order": {"agree": 21, "disagree": 0}, "mean_difference": 0.0857, "mean_absolute_difference_as_percent_of_the_mean_size": 0.6, "mean_absolute_difference_in_changes_between_members_as_percent_of_their_mean_size": 9.7}, "B2GP-PLYP-D3(BJ) against ωB97M-V": {"on_each_member's_sign": {"agree": 7, "disagree": 0}, "on_each_pair's_order": {"agree": 21, "disagree": 0}, "mean_difference": -0.0514, "mean_absolute_difference_as_percent_of_the_mean_size": 0.4, "mean_absolute_difference_in_changes_between_members_as_percent_of_their_mean_size": 5.0}, "CCSD(T) against ωB97M-V": {"on_each_member's_sign": {"agree": 7, "disagree": 0}, "on_each_pair's_order": {"agree": 21, "disagree": 0}, "mean_difference": 0.0471, "mean_absolute_difference_as_percent_of_the_mean_size": 0.6, "mean_absolute_difference_in_changes_between_members_as_percent_of_their_mean_size": 7.4}}}, {"quantity": "the threshold at 0 K of dissociative attachment, with the electron on what remains, in eV", "methods_and_checks": ["A threshold is the least energy that an electron has to bring for the parts at rest, with no barrier or resonance calculated, and a negative one means that the step gives out energy. Single points in PySCF, in a triple-zeta basis with diffuse functions (quadruple zeta for CCSD(T)), on ωB97X-D3(BJ) structures, with a shared spin–orbit shift and, unless the value is vertical, zero-point energy. A member may never have been made. Each ion has the lowest form that any start reached. Other isomers weren't searched for, and may lie lower. Thresholds of attachment aren't checked against measurements."], "members": [{"member": "e⁻ + BF2I → BFI⁻ + F", "ωB97M-V": 5.05, "PBE0-D3(BJ)": 5.16, "r²SCAN-D4": 5.23, "B2GP-PLYP-D3(BJ)": 5.16, "CCSD(T)": 5.03}, {"member": "e⁻ + AlF2I → AlFI⁻ + F", "ωB97M-V": 4.03, "PBE0-D3(BJ)": 3.95, "r²SCAN-D4": 4.21, "B2GP-PLYP-D3(BJ)": 4.17, "CCSD(T)": 4.18}, {"member": "e⁻ + GaF2I → GaFI⁻ + F", "ωB97M-V": 1.92, "PBE0-D3(BJ)": 1.92, "r²SCAN-D4": 2.07, "B2GP-PLYP-D3(BJ)": 2.07, "CCSD(T)": 2.09}, {"member": "e⁻ + InF2I → InFI⁻ + F", "ωB97M-V": 1.18, "PBE0-D3(BJ)": 1.1, "r²SCAN-D4": 1.23, "B2GP-PLYP-D3(BJ)": 1.1, "CCSD(T)": 1.2}, {"member": "e⁻ + CF2I → CFI⁻ + F", "ωB97M-V": 2.56, "PBE0-D3(BJ)": 2.62, "r²SCAN-D4": 2.6, "B2GP-PLYP-D3(BJ)": 2.54, "CCSD(T)": 2.51}, {"member": "e⁻ + SiF2I → SiFI⁻ + F", "ωB97M-V": 3.43, "PBE0-D3(BJ)": 3.38, "r²SCAN-D4": 3.58, "B2GP-PLYP-D3(BJ)": 3.54, "CCSD(T)": 3.51}, {"member": "e⁻ + SnF2I → SnFI⁻ + F", "ωB97M-V": 1.41, "PBE0-D3(BJ)": 1.35, "r²SCAN-D4": 1.54, "B2GP-PLYP-D3(BJ)": 1.37, "CCSD(T)": 1.42}], "agreement": {"margin": 0.05, "all methods": {"on_each_member's_sign": {"agree": 7, "disagree": 0}, "on_each_pair's_order": {"agree": 21, "disagree": 0}}, "PBE0-D3(BJ) against ωB97M-V": {"on_each_member's_sign": {"agree": 7, "disagree": 0}, "on_each_pair's_order": {"agree": 21, "disagree": 0}, "mean_difference": -0.0143, "mean_absolute_difference_as_percent_of_the_mean_size": 2.2, "mean_absolute_difference_in_changes_between_members_as_percent_of_their_mean_size": 5.0}, "r²SCAN-D4 against ωB97M-V": {"on_each_member's_sign": {"agree": 7, "disagree": 0}, "on_each_pair's_order": {"agree": 21, "disagree": 0}, "mean_difference": 0.126, "mean_absolute_difference_as_percent_of_the_mean_size": 4.5, "mean_absolute_difference_in_changes_between_members_as_percent_of_their_mean_size": 3.8}, "B2GP-PLYP-D3(BJ) against ωB97M-V": {"on_each_member's_sign": {"agree": 7, "disagree": 0}, "on_each_pair's_order": {"agree": 21, "disagree": 0}, "mean_difference": 0.0529, "mean_absolute_difference_as_percent_of_the_mean_size": 3.3, "mean_absolute_difference_in_changes_between_members_as_percent_of_their_mean_size": 6.4}, "CCSD(T) against ωB97M-V": {"on_each_member's_sign": {"agree": 7, "disagree": 0}, "on_each_pair's_order": {"agree": 21, "disagree": 0}, "mean_difference": 0.0514, "mean_absolute_difference_as_percent_of_the_mean_size": 2.6, "mean_absolute_difference_in_changes_between_members_as_percent_of_their_mean_size": 5.8}}}]}